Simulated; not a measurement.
{"formula": "LiLa2CuO2Te2", "space_group": "P-4m2", "property": "spin–orbit splittings at the band edges", "method": {"name": "r²SCAN with spin–orbit coupling", "program": "dft", "known_error": "In our tests on 11 semiconductors with no atom heavier than tellurium, r²SCAN's split-off energies were typically 5% under the measured ones (in Carrier and Wei, arXiv:cond-mat/0403409), while its gaps are usually too narrow, and its spin splittings have had only one test against measurement (Sakano et al., arXiv:1205.3005)."}, "notes": ["The bands, and so the gap, were made self-consistent with spin–orbit coupling, with no atom moved.", "Coordinates of k are in the reciprocal axes of the conventional cell.", "The remaining notes are on the crystal's structure and ground state.", "r²SCAN puts Cu's and Ag's filled d levels too high, so such a compound's gap is typically 0.6 to 1.1 eV too narrow, and can close.", "With spin–orbit coupling a gap in r²SCAN is usually too narrow, so it needn't be nearer the real one than the gap without."], "caution": "Some of these results are doubtful; see the notes after them.", "structure": {"cell": {"a": 4.206, "c": 9.451}, "sites": [["Li", "1a", 0, 0, 0], ["La", "2g", 0, 0.5, 0.3764], ["Cu", "1b", 0.5, 0.5, 0], ["O", "1c", 0.5, 0.5, 0.5], ["O", "1d", 0, 0, 0.5], ["Te", "2g", 0, 0.5, 0.8255]], "relaxed_in": "r²SCAN", "starting_structure": "a calculated one from the Open Quantum Materials Database"}, "values": {"r²SCAN_gap_without_the_coupling_eV": 2.05, "r²SCAN_gap_with_the_coupling_eV": 1.87, "valence_top_at": "Γ", "conduction_bottom_at": "near k = (0.5, 0.35, 0)", "valence_spin_splitting_meV": 0, "valence_spin_splitting_coefficient_α_eV_Å": "under 0.05", "conduction_spin_splitting_meV": 61}, "ground_state": {"method": "r²SCAN", "program": "dft", "energy_above_hull_meV_per_atom": 0, "magnetic_order": "none"}, "notes_on_the_results": {"notes": ["Without the coupling, the valence edge at Γ has three levels within 477 meV. With it, the second pair of levels there lies 231 meV lower than the first, and the third 746 meV lower. The closest fit to one threefold level has a split-off energy of 458 meV. That doesn't count as a value, since levels so far apart may be unrelated, and fit by chance.", "Without the coupling, the conduction edge isn't a threefold level that lies clear of the other bands, so it gets no split-off energy.", "Spins at the valence edge: the band's two branches lie within 1 meV of each other. Near Γ they have no splitting that is linear in k, or one with a coefficient under 0.05 eV Å. The fit gives about 0.043, which is too small to be resolved here.", "Spins at the conduction edge: the band's two branches lie 61 meV apart. The edge is a valley away from the k-points at which time reversal makes them meet, so it has no linear coefficient. Of such points the band comes nearest to the edge at Γ, 9.1 meV higher, near which its branches part by 2αk, with α of 0.07 eV Å across [0 0 1] and next to nothing along it."]}, "run_times": {"this_property": ["r²SCAN+SOC single point with band energies (8 atoms, 64 k-points, with a search for the band edges over many further k-points): 23 s on 16 vCPUs (Intel Xeon)."]}}